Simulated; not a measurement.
{"formula": "KF", "space_group": "Fm-3m", "property": "the optical frequencies, with the atoms that move in each", "method": {"name": "lattice dynamics at Γ, starting from the crystal as relaxed in r²SCAN+rVV10", "program": "our DFT code", "run_in": "r²SCAN+rVV10", "as_run": ["Our DFT code calculated the vibrations at Γ from displacements in r²SCAN+rVV10, for the relaxed crystal."], "in_general": "The harmonic frequencies at the zone centre of the primitive cell are calculated in the ground state's own method and magnetic order, for a metal or an insulator. They leave out the longitudinal shift, anharmonicity and the rest of the zone, so they can't show that a crystal is stable. Against 15 or more crystals' measurements, r²SCAN's and HSE06's highest frequency was typically 2 or 3% off, more if soft. Our DFT code gives the force constants, or VASP the forces on displaced atoms, from which our own scripts take them. The scripts impose the crystal's symmetry and the acoustic sum rule, and find the modes."}, "notes": ["Our DFT code calculated the vibrations at Γ from displacements in r²SCAN+rVV10, for the relaxed crystal."], "structure": {"cell": {"a": 5.28}, "sites": [["K", "4a", 0, 0, 0], ["F", "4b", 0.5, 0.5, 0.5]], "relaxed_in": "r²SCAN+rVV10", "starting_structure": "a measured one from the Crystallography Open Database"}, "values": {"lowest_optical_vibration_at_Γ_in_cm⁻¹": 204, "highest_vibration_at_Γ_without_the_longitudinal_shift_in_cm⁻¹": 204}, "notes_on_the_results": {"notes": ["Optical vibrations at Γ in cm⁻¹: 204 (×3). Its kinetic energy is 67% F and 33% K. In a polar crystal these are the transverse frequencies.", "Each element's frequency in cm⁻¹, if one of its atoms moved in every primitive cell, all in step, with the other atoms held, as a root mean square over sites and directions: K 117 and F 168. That leaves out the forces between an atom and its own copies, the nearest 3.7 Å away, so an atom that moved alone could be far faster. The root mean square of all the frequencies at Γ, with the three acoustic ones as zero, is 145 cm⁻¹."]}, "run_times": {"this_calculation": ["Our DFT code, r²SCAN+rVV10 finite-difference Γ-point phonons with their ground state (2 atoms, 6×6×6 k-mesh): 16 s on 4 vCPUs (Intel Xeon)."]}}